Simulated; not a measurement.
{"material": "amorphous Ge₂₇As₆Se₄₀Te₂₇", "family": "selector and phase-change alloys", "design": {"base": "Se", "second": "As", "second_percent": 6, "third": "Ge", "third_percent": 27, "fourth": "Te", "fourth_percent": 27}, "nominal_atomic_percent": {"As": 6.0, "Ge": 27.0, "Se": 40.0, "Te": 27.0}, "method": "One cell of this glass, which learned potentials quenched from the melt and DFT then relaxed. One cell's values scatter about the glass's. The melts were cooled under a load, which was chosen to bring six trial glasses near their measured densities. So fast a quench leaves more disorder than a real glass has, and the composition may really crystallise or unmix. VASP then calculated the cells in r²SCAN+rVV10 at one k-point, without spin. A cell counts as relaxed if no force is over 0.15 eV/Å. A learned potential proposes how the ions follow a strain or a field, and directions in which it slides are pinned. That can leave one cell's modulus a fifth too high. The moduli are Voigt's averages, an upper bound. Neighbours are counted within 0.4 Å of the sum of their covalent radii but not across four-membered rings, and their means are over the atoms. The mean bond length averages each kind of bond's median. The formation energy is from the elements' crystals and molecules, whose runs had their own cutoff and k-meshes, with no correction. The electrons' responses are plain r²SCAN's. The spectrum is of independent electrons on a finer mesh, with the empty bands raised by HSE06's shift. Tauc's line is fitted where α is 100,000 to 400,000 per cm. The index is at 1550 nm, from that spectrum alone. The index leaves out the defects' absorption, below the Tauc gap or under 0.25 eV in r²SCAN. A nearly gapless cell's index can be a fifth from the others'.", "check_against_measurements": {"summary": "Against measurements on chalcogenide films and glasses, this method's mean error, and its root-mean-square error in a change, were: density 3% low and 4% (32 cases, and 1 with no value); Young's modulus 14% low and 20% (32 cases); index 7% high and 11% (18 cases); dielectric constant κ 4% high and 24% (8 cases, and 2 with no value); Tauc gap 22% low and 29% (27 cases). Over amorphous materials of all sorts, they were 1% high and 2% for 50 bond lengths, and 1% high and 13% for 53 coordination numbers. Between like materials the Tauc gap did no better than predicting no change. There were too few cases to judge dielectric constant κ. No formation energy or thermal conductivity was compared.", "properties": {"density": {"bar": "met", "least_change_taken_as_resolved": "10%"}, "Young's modulus": {"bar": "missed, with an error in a change of 20%, against a bar of 13% and 44% for predicting no change", "least_change_taken_as_resolved": "22%"}, "refractive index": {"bar": "missed, with an error in a change of 11%, against a bar of 3.5% and 22% for predicting no change", "least_change_taken_as_resolved": "13%"}, "mean bond length": {"bar": "missed, with an error in a change of 2.7% among films, against a bar of 2% and 22% for predicting no change", "least_change_taken_as_resolved": "4%"}, "mean coordination number": {"bar": "missed, with an error in a change of 13% (15% among films), against a bar of 10% and 69% for predicting no change", "least_change_taken_as_resolved": "17%"}}, "failed": {"Tauc gap, between like materials": "an error in a change of 29%, against a bar of 9% and 24% for predicting no change"}}, "atoms_in_the_cell": {"As": 6, "Ge": 27, "Se": 40, "Te": 27}, "density_g_per_cm3": 4.674, "youngs_modulus_gpa": 16.989, "mean_coordination": 2.6, "mean_bond_length_angstrom": 2.485, "formation_energy_ev_per_atom": -0.092, "static_dielectric_constant": 11.216, "refractive_index": 2.996, "tauc_gap_ev": 1.171, "bulk_modulus_gpa": 15.262, "shear_modulus_gpa": 6.462, "electronic_dielectric_constant": 8.234, "hse06_gap_between_levels_at_gamma_ev": 1.268, "failures": [], "structure_from_the_learned_potential": {"cubic_cell_side_angstrom": 14.669, "positions_angstrom": {"As": [[6.74, 6.856, 11.504], [10.083, 0.977, 11.429], [7.83, 4.064, 5.709], [3.714, 14.488, 9.898], [5.982, 5.871, 7.215], [4.647, 6.838, 0.414]], "Ge": [[2.862, 3.042, 8.442], [0.697, 11.712, 9.569], [1.516, 4.918, 10.579], [7.285, 11.582, 4.449], [4.35, 11.166, 10.004], [0.291, 13.582, 6.142], [4.16, 14.543, 13.63], [10.363, 3.455, 9.294], [2.48, 2.373, 1.003], [12.071, 3.922, 6.852], [9.097, 12.528, 7.434], [2.433, 13.298, 1.612], [0.459, 2.718, 5.462], [13.768, 9.754, 6.914], [9.335, 6.381, 1.509], [9.714, 3.317, 4.203], [7.169, 5.804, 4.055], [7.757, 0.485, 5.146], [11.245, 11.22, 2.114], [10.709, 12.253, 13.18], [11.615, 11.229, 9.724], [6.639, 9.598, 7.647], [13.785, 6.679, 12.469], [8.981, 10.85, 1.169], [11.464, 8.643, 14.299], [10.029, 0.082, 2.01], [7.84, 3.844, 11.834]], "Se": [[9.91, 10.958, 11.385], [0.748, 12.884, 14.623], [14.352, 4.005, 7.316], [8.648, 12.661, 14.32], [2.364, 11.446, 11.267], [13.564, 11.348, 11.065], [8.028, 3.251, 9.512], [11.844, 4.369, 4.554], [6.662, 13.717, 3.62], [7.706, 14.458, 7.397], [4.747, 9.046, 9.061], [2.36, 0.715, 2.709], [10.063, 0.889, 4.529], [11.019, 1.939, 7.604], [14.017, 5.829, 10.266], [9.483, 11.482, 5.33], [5.554, 10.632, 5.777], [5.873, 11.543, 11.836], [7.948, 11.111, 8.946], [6.362, 2.377, 4.868], [2.652, 2.209, 6.205], [7.122, 10.24, 2.492], [11.964, 8.148, 12.062], [2.883, 5.406, 8.662], [4.488, 12.802, 0.512], [4.485, 12.851, 8.363], [11.435, 2.972, 11.351], [11.127, 13.217, 8.497], [13.811, 0.754, 5.126], [2.624, 4.285, 2.398], [9.09, 7.137, 3.863], [5.641, 4.75, 12.034], [1.147, 9.932, 8.114], [12.053, 13.366, 2.492], [12.337, 10.908, 14.579], [9.089, 8.871, 14.469], [5.206, 6.631, 5.104], [2.011, 11.66, 3.251], [10.991, 5.499, 8.277], [1.435, 2.536, 10.316]], "Te": [[11.969, 9.24, 3.521], [11.785, 2.023, 1.299], [14.116, 7.434, 5.802], [1.27, 8.146, 1.924], [4.773, 2.247, 14.423], [1.472, 14.615, 12.919], [13.069, 4.881, 14.19], [1.27, 8.062, 12.973], [2.54, 5.64, 12.882], [6.558, 5.218, 1.557], [3.921, 8.93, 1.815], [11.986, 14.448, 12.787], [13.265, 11.76, 5.351], [8.031, 7.431, 7.597], [9.45, 3.453, 1.607], [8.334, 1.742, 13.288], [1.849, 8.021, 4.688], [5.888, 14.081, 11.643], [0.437, 2.422, 13.937], [12.473, 7.062, 1.486], [0.202, 4.132, 3.229], [5.781, 8.447, 13.413], [5.087, 1.824, 8.91], [0.477, 14.153, 8.692], [11.623, 9.112, 8.28], [9.164, 6.002, 12.273], [2.703, 13.005, 5.3]]}}, "structure_relaxed_by_dft": {"cubic_cell_side_angstrom": 14.74, "positions_angstrom": {"As": [[6.574, 6.984, 11.633], [10.069, 1.074, 11.22], [7.601, 4.397, 5.833], [4.437, 0.055, 10.487], [5.807, 6.016, 7.081], [4.519, 6.671, 0.522]], "Ge": [[2.847, 3.004, 8.597], [0.736, 11.738, 9.563], [1.358, 4.752, 10.727], [7.404, 11.819, 4.422], [4.414, 11.334, 10.069], [0.382, 13.641, 6.193], [4.101, 14.064, 13.367], [10.42, 3.664, 9.175], [2.694, 1.993, 1.134], [12.096, 4.021, 6.655], [9.163, 12.704, 7.416], [2.849, 13.099, 1.974], [0.503, 2.679, 5.469], [13.895, 9.839, 6.827], [9.306, 6.502, 1.279], [9.611, 3.616, 4.121], [7.057, 5.966, 3.952], [7.787, 0.676, 5.176], [11.293, 11.401, 2.022], [10.793, 12.438, 13.099], [11.722, 11.413, 9.675], [6.693, 9.756, 7.621], [13.692, 6.672, 12.496], [9.049, 11.071, 1.077], [11.442, 8.839, 14.2], [9.932, 0.164, 1.961], [7.816, 3.998, 11.78]], "Se": [[10.018, 11.092, 11.339], [0.797, 12.546, 0.876], [14.352, 3.916, 7.292], [8.788, 12.939, 14.288], [2.36, 11.358, 11.273], [13.66, 11.386, 11.05], [8.08, 3.472, 9.448], [11.928, 4.442, 4.355], [6.687, 13.952, 3.655], [7.792, 14.653, 7.424], [4.702, 9.285, 8.896], [2.86, 0.506, 2.99], [10.02, 1.119, 4.409], [10.834, 2.153, 7.4], [13.968, 5.729, 10.326], [9.605, 11.725, 5.286], [5.693, 10.822, 5.738], [5.968, 11.473, 11.844], [8.055, 11.216, 8.916], [6.301, 2.531, 4.987], [2.692, 2.265, 6.309], [7.239, 10.476, 2.46], [12.015, 8.299, 11.988], [2.788, 5.369, 8.906], [4.657, 12.645, 0.57], [4.519, 13.226, 8.673], [11.523, 3.025, 11.185], [11.231, 13.389, 8.428], [14.009, 0.687, 5.047], [2.732, 4.045, 2.382], [9.044, 7.201, 3.648], [5.607, 4.806, 12.14], [1.191, 9.992, 8.036], [12.006, 13.575, 2.439], [12.393, 11.093, 14.528], [9.071, 9.133, 14.381], [5.192, 7.069, 5.011], [2.702, 11.565, 3.808], [11.154, 5.659, 8.134], [1.374, 2.38, 10.379]], "Te": [[11.961, 9.427, 3.416], [11.713, 2.016, 1.147], [14.009, 7.433, 5.827], [1.562, 7.936, 2.882], [4.593, 1.894, 14.139], [1.098, 14.097, 13.633], [12.666, 4.98, 14.14], [1.215, 7.772, 13.15], [2.173, 5.209, 13.155], [6.402, 5.059, 1.55], [4.022, 8.735, 2.07], [12.049, 14.586, 12.416], [13.565, 11.806, 5.166], [7.957, 7.489, 7.565], [9.491, 3.623, 1.422], [8.305, 1.828, 13.133], [1.973, 7.083, 5.523], [6.705, 14.01, 11.772], [0.341, 1.767, 14.691], [12.29, 7.109, 1.306], [0.297, 3.987, 3.16], [5.618, 8.418, 13.657], [5.23, 2.052, 8.944], [0.331, 14.166, 8.748], [11.723, 9.308, 8.206], [9.078, 6.187, 12.262], [2.921, 13.209, 5.704]]}}, "run_times": ["melt and quench on a learned NEP in LAMMPS, and an anneal on PET-MAD-S 1.6, 6 runs (100 atoms): 1,084 to 1,138 s each on 4 vCPUs (AMD EPYC).", "r²SCAN+rVV10 relaxation in VASP, 6 runs (100 atoms): 675 to 2,624 s each on 16 vCPUs (AMD EPYC).", "r²SCAN response to a field in VASP, 3 runs (100 atoms): 2,309 to 3,761 s each on 16 vCPUs (AMD EPYC).", "r²SCAN+rVV10 force constants in VASP, 3 runs (100 atoms): 563 to 852 s each on 16 vCPUs (AMD EPYC).", "r²SCAN+rVV10 elastic constants in VASP, 6 runs (100 atoms): 961 to 1,657 s each on 16 vCPUs (AMD EPYC, Intel Xeon).", "HSE06 levels in VASP, 4 runs (100 atoms): 180 to 243 s each on 16 vCPUs (AMD EPYC).", "r²SCAN optical spectrum in VASP, 4 runs (100 atoms): 615 to 1,044 s each on 16 vCPUs (AMD EPYC).", "r²SCAN response to a field in VASP, with no result: 7,709 s on 16 vCPUs (AMD EPYC)."]}